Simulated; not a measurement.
{"subject": "Diffusion of one Pt adatom on monolayer WSe₂", "series": ["Adatoms on monolayer WSe₂, in which the adatom changes", "Pt adatoms on free-standing monolayers, in which the monolayer changes"], "substrate": "The cell has W₁₆Se₃₂ and one adatom, in 13.20 × 13.20 Å at 60°, and is 18.8 Å high. The sheet is free-standing, with no atom held, and its unstrained r²SCAN+rVV10 lattice constant is 3.299 Å. The clean slab was relaxed in each semilocal method, also from one random shake, which found nothing lower by over 0.02 eV.", "method": {"r²SCAN+rVV10": "Plane-wave PAW in the DFT code, with a cutoff of 570 eV (the middle of a smooth one), 2 × 2 k-points centred on Γ, Gaussian smearing of 0.01 eV extrapolated to zero, and a dipole correction. Spin is collinear, with a free moment. Each site and saddle is converged to 0.03 eV/Å on DFT's own forces, and each saddle's DFT curvature along its path is negative or nearly zero, unless a doubt says otherwise. Forces had an SCF tolerance of 1e-6 eV an atom, which is looser than the default. Each energy had the default, and the program's search for lower electronic states.", "rev-vdW-DF2": "Converged in the same way at its own lattice constant (+0.2%), with a cutoff of 420 eV. Its points began at r²SCAN+rVV10's, and it had no search of its own for other sites or paths.", "PBEsol": "Converged in the same way at its own lattice constant (-0.9%), with a cutoff of 420 eV. Its points began at r²SCAN+rVV10's, and it had no search of its own for other sites or paths.", "HSE06+D3(BJ)": "Single points on r²SCAN+rVV10's structures, at 420 eV, with the search for lower electronic states. D3 has its published weights, under which its coefficients can jump along a path, so the barriers are HSE06's without it. Only each route's highest saddle was repeated.", "search": "The learned potential PET-MAD-S v1.6.0, corrected to this case's 18 r²SCAN+rVV10 points, proposed the structures. From 6 unlike places it found 3 sites and traced 3 paths between sites. Exchange with the surface's atoms isn't covered. Every energy here is DFT's, but which sites a saddle joins, and the stability of each point in other directions, rest on that corrected potential.", "left_out": "The energies have no zero-point or thermal part, and no spin–orbit coupling. The cell is neutral, and the surface has no defects but those named."}, "known_errors": ["Against 87 measured barriers on flat faces, mostly of metals, r²SCAN+rVV10's median error is 26% (0.08 eV), more often too high than too low, which misses our mark of 20%. Between cases that share an adatom or a substrate and differ by over 0.1 eV, it has the right order in 169 of 186 pairs, with a mean error of 47% of the mean difference. The measurements have errors too, and those of different laboratories sometimes differ severalfold. Only 9 of them aren't on metals (Ge(001), Si(001), TiO2(110), graphene), and there the median error is 31% (0.09 eV), or 26% in PBEsol.", "Against 26 measured adsorption energies of metal atoms, nearly all on metals, r²SCAN+rVV10's median error is 26% (0.53 eV; always guessing the measured median gives 15%), and it binds too strongly in 21. That misses our mark of 10%.", "A harder search from other starts, begun on another potential, was made for 10 random cases of this sort. It changed 1 of 8 barriers by over 0.03 eV (+0.03 eV), and 1 more had a value in only one of the searches. Rearranged structures are only met by chance, and it met one over 0.1 eV below the usual search's lowest in none of those cases. In one its lowest site was 0.4 eV (15%) higher.", "In 5 random cases on sheets, a wider cell changed barriers by a mean of 0.01 eV (2% of their mean size) and at most 0.02 eV, and adsorption energies by a mean of 0.03 eV (1% of their mean size) and at most 0.08 eV. In 1 case the larger cell gave no barrier."], "meanings": "An adsorption energy is from the clean slab and the free atom, and is negative where the atom binds. A barrier for hopping is the highest saddle on the lowest route that was found from the adatom's lowest site to a copy of it, less that site's energy. A structure counts as rearranged, and not as a site, if an atom of the slab has left its place, or if the adatom lies over 2 Å below where it would touch the slab from above (by covalent radii).", "energies_eV": {"barrier for hopping, in the easiest direction": {"r²SCAN+rVV10": 0.599, "rev-vdW-DF2": 0.499, "PBEsol": 0.628, "HSE06": 0.543}, "adsorption energy": {"r²SCAN+rVV10": -2.673, "rev-vdW-DF2": -2.673, "PBEsol": -3.176, "HSE06+D3(BJ)": -2.693}}, "agreement_between_methods": ["The barrier for hopping spans 0.129 eV among these 4 methods, or 23% of their mean size.", "The adsorption energy spans 0.503 eV among these 4 methods, or 18% of their mean size.", "They agree on the sign of each energy that more than one of them gives."], "beyond_DFT": "A repeat in the RPA gave no value, as a run crashed, or ran out of time or memory.", "rates_per_second": {"about": "At 25, 100, 250 and 400 °C, for crossing one copy of that saddle from the site that its barrier counts from, by transition-state theory with no tunnelling or recrossing. Every method takes r²SCAN+rVV10's prefactors, which treat the adatom alone, on a held slab, as a quantum harmonic oscillator. The prefactors haven't been checked against measurements, and an error of 0.1 eV in a barrier changes a rate 49-fold at 25 °C and 5.6-fold at 400 °C.", "hopping, in the easiest direction": {"prefactor": "6.3e12, 6.3e12, 6.2e12, 6.2e12 (from vibrations of 3.0, 3.0 and 3.8 THz at the site, and 1.6 and 3.2 THz across the saddle)", "r²SCAN+rVV10": "4.7e2, 5.1e4, 1.1e7, 2.0e8", "rev-vdW-DF2": "2.3e4, 1.1e6, 9.7e7, 1.1e9", "PBEsol": "1.5e2, 2.1e4, 5.6e6, 1.2e8", "HSE06": "4.2e3, 2.9e5, 3.7e7, 5.4e8", "fastest_over_slowest": "1.5e2, 55, 17, 9.2"}}, "routes_in_r²SCAN+rVV10": {"barrier for hopping, in the easiest direction": "Routes of this height span the whole plane. On the corrected potential one of them has 2 moves, of 1.9 and 1.9 Å, and advances by (3.3, 0.0) Å."}, "sites_and_saddles_in_r²SCAN+rVV10": {"lowest site": {"place": "the site above W", "nearest_neighbours_A": "3 Se at 2.39, 1 W at 2.77", "height_over_the_clean_slab's_outermost_atom_A": 1.21, "most_displaced_atom_of_the_slab": "Se, by 0.21 Å", "adatom's_Bader_charge_e": -0.17, "adatom's_Hirshfeld_moment_muB": 0.0, "highest_filled_and_lowest_empty_level_at_the_sampled_k_points_from_the_vacuum_eV": {"r²SCAN+rVV10": [-5.28, -3.66], "HSE06+D3(BJ)": [-5.49, -3.33]}, "atoms_around_the_adatom_A": "Pt 0.00 0.00 0.00; Se -1.82 1.05 -1.13; Se 0.00 -2.10 -1.13; Se 1.82 1.05 -1.13; W 0.00 0.00 -2.77; Se -3.31 -1.91 -1.20; Se 0.00 3.83 -1.20; Se 3.31 -1.91 -1.21"}, "saddle of the hop": {"energy_over_the_lowest_site_eV": 0.599, "place": "0.2 Å from a hexagon's centre", "nearest_neighbours_A": "2 Se at 2.42, 1 Se at 2.68", "height_over_the_clean_slab's_outermost_atom_A": 1.64, "most_displaced_atom_of_the_slab": "Se, by 0.03 Å", "adatom's_Bader_charge_e": -0.1, "adatom's_Hirshfeld_moment_muB": 0.0, "highest_filled_and_lowest_empty_level_at_the_sampled_k_points_from_the_vacuum_eV": {"r²SCAN+rVV10": [-5.08, -4.08], "HSE06+D3(BJ)": [-5.34, -3.76]}, "adatom's_rough_share_of_the_motion_along_the_path": 0.96, "atoms_around_the_adatom_A": "Pt 0.00 0.00 0.00; Se 1.43 -1.08 -1.63; Se -0.22 1.78 -1.63; Se -1.85 -1.07 -1.62; W 1.45 0.84 -3.31; W -0.21 -2.03 -3.31; W -1.86 0.83 -3.31; Se 3.09 1.78 -1.64"}, "other site 1": {"energy_over_the_lowest_site_eV": 0.592, "place": "a hexagon's centre", "nearest_neighbours_A": "1 Se at 2.47, 2 Se at 2.48", "height_over_the_clean_slab's_outermost_atom_A": 1.61, "most_displaced_atom_of_the_slab": "W, by 0.03 Å", "adatom's_Bader_charge_e": -0.09, "adatom's_Hirshfeld_moment_muB": 0.0, "highest_filled_and_lowest_empty_level_at_the_sampled_k_points_from_the_vacuum_eV": {"r²SCAN+rVV10": [-5.12, -4.09]}, "atoms_around_the_adatom_A": "Pt 0.00 0.00 0.00; Se 1.64 -0.95 -1.59; Se -0.01 1.90 -1.59; Se -1.65 -0.95 -1.59; W 1.65 0.96 -3.27; W -0.01 -1.91 -3.27; W -1.66 0.96 -3.27; Se 3.29 1.91 -1.61; Se -0.01 -3.81 -1.61; Se -3.30 1.91 -1.61"}}, "clean_surface": {"band_edges_on_a_Γ_centred_3x3_mesh_from_the_vacuum_eV": {"r²SCAN+rVV10": [-5.35, -3.64], "HSE06+D3(BJ)": [-5.48, -3.44]}, "the_same_at_the_k_points_of_the_adatom's_runs,_which_can_miss_the_edges": {"r²SCAN+rVV10": [-5.51, -3.41], "HSE06+D3(BJ)": [-5.66, -3.18]}}, "free_atom": {"moment_muB": {"r²SCAN+rVV10": 2.0, "rev-vdW-DF2": 2.0, "PBEsol": 2.0, "HSE06+D3(BJ)": 2.0}, "has_fractional_occupations_in": ["rev-vdW-DF2", "PBEsol"]}, "run_times": ["r²SCAN+rVV10 scan of a sheet's lattice constant in the DFT code (3 atoms): 15 s on 8 vCPUs (AMD EPYC).", "r²SCAN+rVV10 relaxation of a clean slab (48 atoms): 190 s on 16 vCPUs (AMD EPYC).", "search for sites and paths on the learned potential PET-MAD-S v1.6.0 (49 atoms): 68 s on 8 vCPUs (AMD EPYC).", "r²SCAN+rVV10 single points that steer the search in the DFT code, 4 runs (49 atoms): 181 to 646 s each on 16 vCPUs (AMD EPYC 9755, Intel Xeon).", "search for sites and paths on the learned potential PET-MAD-S v1.6.0, corrected to the DFT points so far, 3 runs (49 atoms): 93 to 127 s each on 8 vCPUs (AMD EPYC).", "r²SCAN+rVV10 points that settle a minimum, and its search for lower states, in the DFT code, 2 runs (49 atoms): 566 to 592 s each on 16 vCPUs (AMD EPYC, Intel Xeon 6975P-C).", "r²SCAN+rVV10 points that settle a saddle, and its search for lower states, in the DFT code, 2 runs (49 atoms): 1,118 to 1,153 s each on 16 vCPUs (Intel Xeon).", "r²SCAN+rVV10 single point of a clean slab, with the search for lower states, in the DFT code (48 atoms): 533 s on 16 vCPUs (Intel Xeon 6975P-C).", "r²SCAN+rVV10 states of a free atom in the DFT code (1 atoms): 323 s on 8 vCPUs (AMD EPYC).", "r²SCAN+rVV10 single point of a clean slab, for its band edges, in the DFT code (48 atoms): 8 s on one H200.", "r²SCAN+rVV10 single points for the adatom's vibrations in the DFT code, 2 runs (49 atoms): 165 to 481 s each on 16 vCPUs (AMD EPYC, Intel Xeon).", "rev-vdW-DF2 scan of a sheet's lattice constant in the DFT code (3 atoms): 22 s on 8 vCPUs (AMD EPYC).", "rev-vdW-DF2 relaxation of a clean slab, 2 runs (48 atoms): 28 to 226 s each on 16 vCPUs (Intel Xeon).", "rev-vdW-DF2 single point of a clean slab, with the search for lower states, in the DFT code (48 atoms): 161 s on 16 vCPUs (Intel Xeon).", "rev-vdW-DF2 states of a free atom in the DFT code (1 atoms): 41 s on 8 vCPUs (AMD EPYC).", "rev-vdW-DF2 points that settle a minimum, and its search for lower states, in the DFT code (49 atoms): 249 s on 16 vCPUs (Intel Xeon).", "rev-vdW-DF2 points that settle a saddle, and its search for lower states, in the DFT code (49 atoms): 1,541 s on 16 vCPUs (Intel Xeon).", "PBEsol scan of a sheet's lattice constant in the DFT code (3 atoms): 18 s on 8 vCPUs (AMD EPYC).", "PBEsol relaxation of a clean slab, 2 runs (48 atoms): 20 to 72 s each on 16 vCPUs (AMD EPYC, Intel Xeon).", "PBEsol single point of a clean slab, with the search for lower states, in the DFT code (48 atoms): 121 s on 16 vCPUs (Intel Xeon).", "PBEsol states of a free atom in the DFT code (1 atoms): 16 s on 8 vCPUs (AMD EPYC).", "PBEsol points that settle a minimum, and its search for lower states, in the DFT code (49 atoms): 169 s on 16 vCPUs (Intel Xeon 6975P-C).", "PBEsol points that settle a saddle, and its search for lower states, in the DFT code (49 atoms): 312 s on 16 vCPUs (Intel Xeon 6975P-C).", "HSE06+D3(BJ) single point of a clean slab, with the search for lower states, in the DFT code (48 atoms): 1,375 s on 32 vCPUs (AMD EPYC 9755).", "HSE06+D3(BJ) states of a free atom in the DFT code (1 atoms): 63 s on 8 vCPUs (AMD EPYC).", "HSE06+D3(BJ) single point of a clean slab, for its band edges, in the DFT code (48 atoms): 103 s on 32 vCPUs (AMD EPYC 9755).", "HSE06+D3(BJ) single points, with the search for lower states, in the DFT code (49 atoms): 54 s on one H100.", "RPA single points on PBEsol's orbitals in the DFT code, with no result as it passed its time limit: 7,204 s on one H100.", "RPA single points on PBEsol's orbitals in the DFT code, with no result as it ran out of memory: 104 s on 4 vCPUs (AMD EPYC)."]}